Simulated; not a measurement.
{"formula": "AgI", "space_group": "P6_3mc", "property": "the gap and the moments in a hybrid functional", "method": {"name": "a hybrid functional, starting from the crystal as relaxed in r²SCAN+rVV10", "program": "dft", "settings": {"hybrid": "r2SCAN0"}, "run_in": "r²SCAN0", "as_run": ["The DFT code calculated the crystal as relaxed in r²SCAN+rVV10, with no atom moved, in r²SCAN0, which has 25% exact exchange at every range, with the rest of exchange and correlation from r²SCAN."], "in_general": "Bands and any moments are made self-consistent in the hybrid from the ground state's magnetic order, with atoms held and without spin–orbit coupling. The less a crystal screens, the more exact exchange it needs. In our tests against 125 nonmagnetic solids' measured gaps, HSE06 was mostly nearer where PBE0 gave under 5 eV, which averaged 0.5 too wide. PBE0 was nearer above. Beyond 6.5 eV both fell short. The DFT code gives the levels and the moments, and our own scripts find the band edges among them.", "caveats": ["Spin–orbit coupling, which is left out, may narrow this gap. In our tests on 207 iodides, pooled over methods from PBE and r²SCAN to hybrids and G₀W₀, it took 0.2 eV off the gap in the median, and up to 0.5."]}, "notes": ["The DFT code calculated the crystal as relaxed in r²SCAN+rVV10, with no atom moved, in r²SCAN0, which has 25% exact exchange at every range, with the rest of exchange and correlation from r²SCAN."], "values": {"band_gap_by_r²SCAN0_in_eV": 3.48}, "structure": {"cell": {"a": 4.605, "c": 7.538}, "sites": [["Ag", "2b", "1/3", "2/3", 0], ["I", "2b", "1/3", "2/3", 0.3742]], "relaxed_in": "r²SCAN+rVV10", "starting_structure": "a measured one from the Crystallography Open Database"}, "notes_on_the_results": {"notes": ["Band gap (r²SCAN0): 3.48 eV, direct, at Γ. Spin–orbit coupling, which is left out, may narrow this gap. In our tests on 207 iodides, pooled over methods from PBE and r²SCAN to hybrids and G₀W₀, it took 0.2 eV off the gap in the median, and up to 0.5. r²SCAN+rVV10's own gap is 1.79 eV, and direct."]}, "run_times": {"this_calculation": ["r²SCAN0 single point with band energies (4 atoms, 75 k-points, bands at 1 k-point): 16 s on 16 vCPUs (Intel Xeon)."]}}